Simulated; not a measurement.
{"formula": "Ni0.5Mn0.5MoO4", "space_group": "P2/c", "property": "random alloy", "of": {"alloy": "Ni1-xMnxMoO4", "x": 0.5}, "method": {"name": "r²SCAN+U (U = 1.7 eV on Mn, 2.4 eV on Ni and 2.7 eV on Mo) on a special quasirandom cell of 96 atoms, at 0 K and without the entropy of mixing; the gap is HSE06's without spin–orbit coupling, from that cell's highest filled level to its lowest empty one", "program": "The DFT code, and icet 4.0 for the arrangement", "known_error": "In our tests on 44 magnetic insulators of 3d metals, HSE06 missed the measured gap, mostly an edge of absorption, by 0.7 eV on average, and was usually too wide."}, "notes": ["The gap is that of one small arrangement, whose outermost levels may lie on a few atoms, so it can differ in a larger cell.", "In our tests two codes' mixing energies differed by up to 1.3 meV per atom, which here would be 0.03 eV in the interaction parameter.", "r²SCAN+U can choose the wrong magnetic order for an end member, or give one to a crystal that really has none.", "The distances are means over each shared site's 6 nearest atoms.", "The formation energy is relative to Mn's fitted energy, Ni's fitted energy, Mo's fitted energy and O₂'s fitted energy."], "structure": {"cell": {"a": 4.695, "b": 5.722, "c": 4.914, "beta": 90.1}, "sites": [[{"Ni": 0.5, "Mn": 0.5}, "2e", 0, 0.1723, 0.25], ["Mo", "2f", 0.5, 0.686, 0.25], ["O", "4g", 0.2448, 0.123, 0.9014], ["O", "4g", 0.2835, 0.3942, 0.4394]], "relaxed_in": "r²SCAN+U", "starting_structure": "one between the relaxed NiMoO4 and MnMoO4, both begun in the structure of NiMoO4, which is a calculated one from the Materials Project"}, "values": {"band_gap_eV": 2.37, "mixing_energy_meV_per_atom": 3.7, "interaction_parameter_eV_per_shared_site": 0.089, "formation_energy_eV_per_atom": -1.902, "net_spin_moment_μB_per_atom": 0.0, "mean_sizes_of_spin_moments_in_atomic_spheres_μB": {"Mn": 4.06, "Ni": 1.7}, "density_g_per_cm3": 5.45, "volume_Å3_per_atom": 11.0, "volume_above_vegards_law_percent": -0.2, "mean_nearest_neighbour_distances_Å": {"Ni–O": 2.08, "Mn–O": 2.14}}, "ground_state": {"method": "r²SCAN+U", "program": "dft", "energy_above_hull_meV_per_atom": 4}, "notes_on_the_results": {"notes": ["The cell's spins were started in the antiferromagnetic order that was found for MnMoO4. No other start was tried, so a lower state may exist, and a real alloy's spins may be disordered. The mixing energy is taken from each end member's own lowest state, which for NiMoO4 is antiferromagnetic.", "The structure is the supercell's average, in NiMoO4's symmetry, and the atoms lie up to 0.09 Å from its sites. A learned potential took the relaxation's first steps, and DFT finished it.", "The MnMoO₄ on the hull lies 17 meV per atom below a measured form, which is in space group C2/m (COD 1527061)."]}, "run_times": {"this_property": ["r²SCAN+U single point, 14 runs: from 7 s (12 atoms, 72 k-points, light settings) to 2.0 min (24 atoms, 150 k-points, spin-polarised) on 4 vCPUs, summing to 5.0 min.", "r²SCAN+U single point, 7 runs (spin-polarised): from 7 s (24 atoms, 45 k-points, light settings) to 14 s (12 atoms, 300 k-points) on 16 vCPUs, summing to 65 s.", "r²SCAN+U relaxation (12 atoms, 72 k-points, spin-polarised, 7 steps): 22 s on 4 vCPUs (Intel Xeon 6975P-C).", "r²SCAN+U single point with band energies, 2 runs (24 atoms, 150 k-points, spin-polarised): 24 s (bands at 91 k-points) and 65 s (bands at 50 k-points) on 16 vCPUs.", "r²SCAN+U single point with band energies (24 atoms, 150 k-points, bands at 30 k-points, spin-polarised): 4 s on one H100 GPU.", "The learned potential PET-OMat, first guess at the structure, which DFT may not use (12 atoms): 9 s on 4 vCPUs (AMD EPYC).", "r²SCAN+U single point, 13 runs (spin-polarised): from 11 s (12 atoms, 72 k-points, light settings) to 20 s (24 atoms, 32 k-points, light settings) on 4 vCPUs (AMD EPYC), summing to 3.2 min.", "r²SCAN+U single point, 8 runs (spin-polarised): from 8 s (24 atoms, 36 k-points, light settings) to 6.4 min (96 atoms, 4×4×4 k-mesh) on 16 vCPUs (AMD EPYC), summing to 7.8 min.", "r²SCAN+U relaxation, 2 runs (spin-polarised): 13 s (12 atoms, 72 k-points, 7 steps) and 2.0 min (96 atoms, 8 k-points, 6 steps) on 16 vCPUs (AMD EPYC).", "r²SCAN+U single point with band energies, 5 runs (spin-polarised): from 23 s (24 atoms, 150 k-points, bands at 20 k-points) to 9.5 min (96 atoms, 4×4×4 k-mesh, bands at 37 k-points) on 16 vCPUs (AMD EPYC), summing to 18 min.", "The learned potential PET-OMat, relaxations of the shaken end members, with the choice of their supercell (96 atoms): 39 s on 4 vCPUs (Intel Xeon).", "icet and the learned potential PET-OMat, search for a special quasirandom structure, and its relaxation to start DFT from (96 atoms): 31 s on 4 vCPUs (Intel Xeon).", "HSE06 single point with band energies (96 atoms, 8 k-points, bands at 3 k-points, spin-polarised): 9.0 min on 32 vCPUs (AMD EPYC).", "Together these used 14 vCPU-hours and 4 s of an H100.", "Its runs, timed or not, include those on its pure end members."]}}